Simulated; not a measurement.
{"formula": "Na2CdUCl8", "space_group": "P2/m", "property": "refractive index and optical absorption", "method": {"name": "r²SCAN+U by independent particles, moved to HSE06's gap, without excitons, local fields, phonons or spin–orbit coupling", "program": "dft", "known_error": "We have no test on magnets, and in our tests on 54 other crystals with direct gaps over 1.2 eV, it missed the refractive index measured below the gap by 3% on average."}, "notes": ["In a magnet one shift for all transitions is crude, and those within an ion's own shell, which colour many such crystals, are missing. With uranium, spin–orbit coupling could lower the edge by anything from almost nothing to about 1.2 eV, and no value from this spectrum is corrected for that. If p, d or f levels of uranium form a band edge, spin–orbit coupling mixes them, which can brighten a weak or forbidden transition, though not one that parity forbids, and can shrink the spread between polarisations. r²SCAN+U misplaces the f levels of uranium, so the transitions from or to them are unreliable.", "Spin–orbit coupling, which is left out, splits a partly filled f shell, and may change the gap and this spectrum markedly.", "The onsets share the error of HSE06's gap. We have no test on such magnets, and in our tests on four magnetic dioxides of actinides HSE06 missed the measured gap by 0.3 eV on average.", "Coordinates of k are in the reciprocal axes of the conventional cell.", "The remaining notes are on the crystal's structure and ground state.", "The ground state's moments on uranium are the spins alone, without the orbital moments that spin–orbit coupling brings. The real moments on uranium, and their order, may be quite different, or they may vanish.", "In our tests on UO₂, CeO₂ and CeF₃, the gap in r²SCAN+U was about 1 to 3 eV too narrow (against the measured gaps in Chen and Kaltsoyannis, J. Phys. Chem. C 126, 11426, 2022; Lukens et al., Chemical Science, 2023; and Itoh et al., Journal of Luminescence, 2009).", "r²SCAN+U can choose the wrong magnetic order, or give one to a crystal that really has none."], "caution": "The crystal's structure or ground state is in some doubt; see the notes after the results.", "values": {"refractive_index_at_long_wavelengths": 1.71, "electronic_permittivity": 2.93, "refractive_index_at_589_nm": 1.74, "refractive_index_at_589_nm_by_polarisation": {"at 35° from a": 1.7, "along b": 1.75, "at 39° from c": 1.77}, "birefringence_at_long_wavelengths": 0.06, "birefringence_at_589_nm": 0.066, "abbe_number": 35, "onset_of_direct_absorption_at_1_per_μm_eV": 4.21, "onset_above_band_gap_eV": 0.96, "onset_of_direct_absorption_at_10_per_μm_eV": 5.32, "direct_absorption_at_589_nm_per_μm": 0, "efficiency_of_an_ideal_solar_cell_0.5_μm_thick_by_direct_absorption_percent": 0.3}, "structure": {"cell": {"a": 6.246, "b": 8.235, "c": 6.459, "beta": 93.94}, "sites": [["Na", "2i", 0, 0.2357, 0], ["Cd", "1g", 0.5, 0, 0.5], ["U", "1h", 0.5, 0.5, 0.5], ["Cl", "2m", 0.2491, 0, 0.19], ["Cl", "2n", 0.2343, 0.5, 0.1694], ["Cl", "4o", 0.2732, 0.2636, 0.6594]], "relaxed_in": "r²SCAN+U (U = 1 eV on uranium)", "starting_structure": "a calculated one from the Alexandria database"}, "ground_state": {"method": "r²SCAN+U", "program": "dft", "energy_above_hull_meV_per_atom": 29, "magnetic_order": "ferromagnetic", "kind_of_order_is_decided_in_this_method": false}, "notes_on_the_results": {"notes": ["Every transition is moved up by 1.40 eV, which makes the least direct gap 3.27 eV, as in HSE06. The band gap in HSE06 is 3.25 eV, and without phonons nothing is absorbed between the two.", "The transition across r²SCAN+U's least direct gap, at the zone-boundary point k = (0.5, 0.5, −0.5), is forbidden or nearly so: its Kane energy 2|p|²/m is under 0.01 eV. No transition at that point up to 3.0 eV higher has a mean Kane energy of 1 eV.", "Direct absorption that is under 1 per μm, but can still matter in a thick piece, begins at the least direct gap of 3.27 eV.", "Some polarisation reaches 1 per μm at 3.44 eV, and each has done so by 4.20 eV. But they don't all reach it at once until 4.72 eV.", "Up to 10 eV, the mean ε₂, smoothed by 0.1 eV, has peaks of 1.4 at 6.0 eV, 1.8 at 6.8 eV and 3.3 at 8.1 eV.", "The remaining notes are on the crystal's structure and ground state.", "The magnetic order is undecided, since the lowest states are too close to rank with confidence."]}, "run_times": {"this_property": ["HSE06 single point with band energies, with its SCF unconverged (12 atoms, 24 k-points, bands at 5 k-points, spin-polarised): 48 s on 16 vCPUs (Intel Xeon).", "HSE06 single point with band energies, 2 runs (12 atoms, 24 k-points, bands at 5 k-points, spin-polarised): 4.7 to 6.0 min each on 16 vCPUs (Intel Xeon).", "PBEsol+U single point, 2 runs (12 atoms, 8 k-points, spin-polarised): 6 to 98 s each on 4 vCPUs.", "PBEsol+U search for the lowest filling of the orbitals (12 atoms, 8 k-points, spin-polarised, light settings): 2.0 min on 4 vCPUs (Intel Xeon).", "r²SCAN+U single point with independent-particle optics, 2 runs (12 atoms, 128 k-points, spin-polarised): 63 s (1 k-point for the optics, 35 empty bands) and 7.1 min (72 empty bands, k·p interpolation between the k-points) on 16 vCPUs (Intel Xeon).", "Together these used 5.5 vCPU-hours."]}}